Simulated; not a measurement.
{"formula": "YNbPt6", "space_group": "P4/mmm", "property": "electric field gradients and quadrupole couplings", "method": {"name": "r²SCAN", "program": "dft", "known_error": "These runs use's own PAW data, which differ from the ground state's."}, "notes": ["The gradients are for atoms at rest. Vzz is the tensor's principal value of largest size. A coupling is the size of eQVzz/h, for the isotope's tabulated quadrupole moment Q (Stone, IAEA, INDC(NDS)-0833, 2021). A site's number counts its element's sites in the structure's order.", "Spin–orbit coupling is left out, which can move the gradients at and beside Pt. In our tests it moved some heavy elements' by next to nothing, and Bi's in Bi₂Se₃ by over half."], "caution": "Some of these results are doubtful; see the notes after them.", "structure": {"cell": {"a": 4.03, "c": 8.093}, "sites": [["Y", "1a", 0, 0, 0], ["Nb", "1b", 0, 0, 0.5], ["Pt", "1c", 0.5, 0.5, 0], ["Pt", "1d", 0.5, 0.5, 0.5], ["Pt", "4i", 0, 0.5, 0.2648]], "relaxed_in": "r²SCAN", "starting_structure": "a calculated one from the Alexandria database"}, "values": {"sites": {"Y": {"Vzz_1e21_V_per_m2": 1.24, "asymmetry": 0.0}, "Nb": {"Vzz_1e21_V_per_m2": -0.75, "asymmetry": 0.0, "isotope": "93Nb", "quadrupole_coupling_size_MHz": 5.83, "highest_NQR_line_MHz": 0.972}, "Pt1": {"Vzz_1e21_V_per_m2": -13.7, "asymmetry": 0.0, "Vzz_axis": "along c"}, "Pt2": {"Vzz_1e21_V_per_m2": -8.56, "asymmetry": 0.0, "Vzz_axis": "along c"}, "Pt3": {"Vzz_1e21_V_per_m2": -10.6, "asymmetry": 0.03, "Vzz_axis": "at right angles to c"}}}, "ground_state": {"method": "r²SCAN", "program": "dft", "energy_above_hull_meV_per_atom": 0, "magnetic_order": "none"}, "notes_on_the_results": {"notes": ["By Löwdin's projections in the DFT code, Pt1's d orbitals hold 9.04 electrons, and dxy + dx²−y² − (dxz + dyz)/2 − dz² is +0.04, with z along the axis of Vzz; Pt2's d orbitals hold 8.94 electrons, and dxy + dx²−y² − (dxz + dyz)/2 − dz² is −0.07, with z along the axis of Vzz; Pt3's d orbitals hold 8.97 electrons, and dxy + dx²−y² − (dxz + dyz)/2 − dz² is −0.02, with z along the axis of Vzz. These counts move charge from anions to cations, so they compare only between sites with like neighbours, and to about 0.03 electron. A positive imbalance makes Vzz more positive, but uneven p orbitals, which aren't counted, often outweigh it.", "The gradient at Pt1, Pt2 and Pt3 is what is left of large parts that cancel.", "At Y and Nb, a coarser mesh of k-points may change the gradient by up to a quarter, or by 0.04 × 10²¹ V/m² where it is small.", "We haven't compared a gradient at Pt1, Pt2 and Pt3 with measurement, so the known error doesn't cover it."]}, "run_times": {"this_property": ["r²SCAN single point with electric field gradients (8 atoms, 2,800 k-points): 71 s on 4 vCPUs (Intel Xeon).", "r²SCAN single point with electric field gradients on a coarser k-mesh as a check (8 atoms, 1,440 k-points): 64 s on 4 vCPUs (Intel Xeon).", "r²SCAN single point (8 atoms, 648 k-points): 21 s on 4 vCPUs (AMD EPYC).", "Together these used 10 vCPU-minutes."]}}